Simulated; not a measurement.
{"formula": "Sr5Ti2N6", "space_group": "C2/c", "property": "point defect", "of": {"defect": "Al on Ti's site"}, "method": {"name": "HSE06 supercell at one k-point, with the atoms held where r²SCAN left them after a search in PBEsol, and corrected for its size", "program": "VASP 6.6.1, with our DFT code for the band gap and the permittivities, and pydefect 0.10.1 for the correction", "known_error": "Only two deep acceptors' levels were checked, which were 0.06 and 0.13 eV deeper than measured; it binds localised holes less deeply than our study in r²SCAN, by up to 2 eV in the widest gaps."}, "notes": ["Charges from +3 to −1 were calculated, in a supercell of 78 atoms whose images lie 10.6 Å apart. There, at one mean-value k-point, away from Γ, VASP relaxed 16 defect structures with PBEsol, and then, with r²SCAN, the best at each charge that the defect held. A relaxation stops, often at its first step in the second functional, once it is predicted to gain under 4 meV more in the first or 8 meV in the second, and that gain is counted. One that runs out of steps may have up to 50 meV left. The size correction (after Kumagai and Oba) uses a static permittivity of 15.0 to 19.2 by axis.", "VASP then ran HSE06 on six of the defect's structures and on the perfect cell, with the atoms held. Those are the states that were stable in r²SCAN or might become so, and the hybrid hasn't tested any other charge. The valence-band top is the perfect cell's highest level, moved by r²SCAN's step from its k-point to the true top, and the gap of 2.6 eV is HSE06's by our DFT code.", "Only the nearest neighbours are listed, so longer bonds may be left out.", "The remaining notes are on the crystal's structure and ground state.", "The gap in r²SCAN is typically 20 to 30% too narrow, by our tests."], "caution": "Some of these results are doubtful; see the notes after them.", "values": {"host_band_gap_eV": 2.59, "stable_charges": null, "transition_levels": [{"charges": "+2/0", "above_valence_band_eV": null, "below_conduction_band_eV": null}, {"charges": "0/-1", "above_valence_band_eV": 0.49, "below_conduction_band_eV": 2.1}]}, "structure": {"cell": {"a": 10.581, "b": 6.826, "c": 13.593, "beta": 101.83}, "sites": [["Sr", "4e", 0, 0.1426, 0.25], ["Sr", "8f", 0.0402, 0.2371, 0.0012], ["Sr", "8f", 0.1559, 0.3812, 0.7213], ["Ti", "8f", 0.224, 0.3905, 0.4285], ["N", "8f", 0.0555, 0.4847, 0.3761], ["N", "8f", 0.1479, 0.0261, 0.6444], ["N", "8f", 0.2121, 0.1044, 0.4266]], "relaxed_in": "r²SCAN", "starting_structure": "a calculated one from the Materials Project"}, "ground_state": {"method": "r²SCAN", "program": "our DFT code", "energy_above_hull_meV_per_atom": 35, "magnetic_order": "none"}, "notes_on_the_results": {"notes": ["The study in r²SCAN has these doubts. The closed shell at a charge of +1 came out unstable beside a stable open one, from whose structure it wasn't started. So a lower form or spin of it may have been missed, and its energy and levels aren't settled. The hybrid ran only on its structures, so a level beside a charge of +1 isn't settled here either.", "As the Fermi level rises through the gap, the defect's charge seems to go from +2 to 0, then −1. (+2/0) isn't settled, and came out 0.23 eV above the valence-band top and 2.36 eV below the conduction-band bottom. It takes more than one electron at once (negative U), and there the charge +1 lies 0.36 eV higher. (0/−1) lies 0.49 eV above the valence-band top and 2.10 eV below the conduction-band bottom.", "Counting from the valence-band top, the study from r²SCAN's energies, in the same gap, has (+2/0) unsettled at 0.04 eV; (0/−1) at 0.65 eV. That study's energy at a charge of 0 isn't plain r²SCAN's, whose self-interaction tends to spread a carrier. The trapped hole's energy is taken from its orbital, as calculated in the same structure without that carrier. Not all of that study's levels are settled.", "At a charge of −1, it has 4 N at 1.87 to 2.03 Å, where Ti had 4 N at 1.89 to 1.96 Å. At a charge of 0, with one unpaired electron and 70% of the atoms' spin on two N, it has 4 N at 1.87 to 2.00 Å, where Ti had 4 N at 1.89 to 1.96 Å. At a charge of +2, with one unpaired electron and 88% of the atoms' spin on two N, it has 4 N at 1.83 to 1.90 Å, where Ti had 4 N at 1.89 to 1.96 Å, and lies 0.4 Å off the site, and one N atom has moved 1.9 Å off its site, and two N have formed a bond of 1.45 Å.", "With self-interaction taken out, the study in r²SCAN traps a hole 0.65 eV from the valence-band top, at a charge of 0. Methods can differ by half an eV or more on such a carrier, even on one structure.", "That near the valence-band top, and at so high a charge, (+2/0) may not lie in the gap at all, given the error of the correction for the cell's size.", "HSE06 often makes so wide a gap too narrow, by a few tenths of an eV or, in the widest, by over 2 eV, so levels may lie further from one edge or both than is given, and one just inside the true gap may be missed.", "The remaining notes are on the crystal's structure and ground state.", "The crystal lies 35 meV per atom above another structure of this formula, one built by analogy with a form of Ba₅Ti₂N₆, in space group P-1."]}, "run_times": {"this_property": ["Our DFT code, r²SCAN single point (26 atoms, 24 k-points): 22 s on 4 vCPUs (Intel Xeon).", "Our DFT code, HSE06 single point with band energies (26 atoms, 30 k-points, bands at 1 k-point): 3.3 min on 32 vCPUs (Intel Xeon).", "Our DFT code, r²SCAN single point with band energies (26 atoms, 42 k-points, bands at 4 k-points): 16 s on 16 vCPUs (Intel Xeon).", "Our DFT code, r²SCAN DFPT Γ-point phonons, permittivity and Born charges with their ground state (26 atoms, 32 k-points, further k-points of its own for the field's response): 3.8 min on 16 vCPUs (Intel Xeon).", "pydefect, finite-size charge corrections, 29 runs: 1 to 5 s each on 4 vCPUs, summing to 78 s.", "Its runs, timed or not, include those on the perfect crystal, and the semilocal search for the defect's structures."]}}